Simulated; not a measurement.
{"formula": "CaMgSn", "space_group": "P2_1/m", "property": "relaxed structure and formation energy", "method": {"name": "r²SCAN", "program": "dft", "known_error": "On alloys and other crystals with few anions or none in our tests, it missed measured formation enthalpies by 0.05 eV per atom and volumes by 1.5% on average. Its competing phases and elements may have used any of our builds. Put on one zero, their energies agreed within 0.13 meV per atom in nine of ten, but about one magnetic run in fifty ended in another state."}, "notes": ["A learned potential took the relaxation's first steps, and DFT finished it. No distortion of lower symmetry was looked for, except any that an order of spins or orbitals brings, so the crystal may be unstable against one.", "The values with spin–orbit coupling rest on a further run, with no atom moved. All the others leave it out.", "The hull is built from a list of measured and predicted phases of these elements, in the same method. Most of those were relaxed by a learned potential and then loosely by DFT, which in a few left the potential's cell as it was.", "A label such as Ca1 counts that element's sites, in the structure's order.", "The formation energy is relative to fcc Ca, hcp Mg and grey Sn.", "Its two gaps alone don't show whether spin–orbit coupling has inverted the bands.", "With spin–orbit coupling a gap in r²SCAN is usually too narrow, unless the bands are inverted, so it needn't be nearer the real one than the gap without."], "caution": "Some of these results are doubtful; see the notes after them.", "values": {"formation_energy_eV_per_atom": -0.647, "energy_above_hull_meV_per_atom": 0, "cohesive_energy_eV_per_atom": 3.0, "band_gap_eV": 0.19, "gap_is_direct": true, "least_direct_gap_eV": 0.19, "density_g_per_cm3": 3.77, "volume_Å3_per_atom": 26.91, "magnetic_order": "none", "formation_energy_with_spin_orbit_eV_per_atom": -0.648, "band_gap_with_spin_orbit_eV": 0.07, "least_direct_gap_with_spin_orbit_eV": 0.07, "dimensions_of_bonding": 3, "is_polar": false, "nearest_neighbours_Å": {"Mg–Sn": 2.91, "Ca–Sn": 3.26}, "neighbours": {"Ca1": "5 Sn (1 at 3.27, 2 at 3.28 and 2 at 3.35 Å), 7 Mg at 3.42 to 3.73 Å and 2 Ca at 3.93 Å", "Ca2": "5 Sn (3 at 3.29 and 2 at 3.30 Å), 5 Mg (2 at 3.51, 1 at 3.62 and 2 at 3.64 Å) and 5 Ca at 3.93 to 4.10 Å", "Ca3": "5 Sn (3 at 3.26 and 2 at 3.41 Å), 6 Mg at 3.50 to 3.92 Å and 4 Ca (1 at 3.93, 1 at 4.02 and 2 at 4.06 Å)", "Mg1": "4 Sn (1 at 2.93, 1 at 2.97 and 2 at 3.01 Å), 3 Mg (1 at 3.19 and 2 at 3.41 Å) and 5 Ca (2 at 3.50, 2 at 3.60 and 1 at 3.64 Å)", "Mg2": "4 Sn (2 at 2.91, 1 at 2.95 and 1 at 3.01 Å), 6 Ca at 3.42 to 3.64 Å and 2 Mg at 3.46 Å", "Mg3": "4 Sn (1 at 2.94 and 3 at 2.98 Å), 1 Mg at 3.19 Å and 7 Ca at 3.51 to 3.92 Å", "Sn1": "5 Mg (1 at 2.97, 2 at 2.98 and 2 at 3.01 Å) and 4 Ca (1 at 3.26, 1 at 3.27 and 2 at 3.41 Å)", "Sn2": "3 Mg (1 at 2.93, 1 at 2.94 and 1 at 2.95 Å) and 6 Ca (2 at 3.26, 2 at 3.28 and 2 at 3.30 Å)", "Sn3": "4 Mg (2 at 2.91, 1 at 2.98 and 1 at 3.01 Å) and 5 Ca (3 at 3.29 and 2 at 3.35 Å)"}, "lowest_mixture_of_other_formulas": [{"formula": "Ca3Mg4Sn4", "space_group": "Immm", "share_of_atoms": 0.733, "formation_energy_eV_per_atom": -0.555, "structure_is_from": "Alexandria"}, {"formula": "Ca2Sn", "space_group": "Pnma", "share_of_atoms": 0.2, "formation_energy_eV_per_atom": -0.766, "structure_is_from": "the Materials Project"}, {"formula": "Mg", "share_of_atoms": 0.067}], "energy_above_that_mixture_meV_per_atom": -87}, "measured": ["Measured on CaMgSn (Pnma): volume 26.68 Å³/atom (diffraction)."], "structure": {"cell": {"a": 7.737, "b": 4.695, "c": 13.335, "beta": 90.11}, "sites": [["Ca", "2e", 0.0104, 0.25, 0.2966], ["Ca", "2e", 0.5219, 0.25, 0.3769], ["Ca", "2e", 0.655, 0.25, 0.0856], ["Mg", "2e", 0.0102, 0.25, 0.9072], ["Mg", "2e", 0.1485, 0.25, 0.5405], ["Mg", "2e", 0.6479, 0.25, 0.7919], ["Sn", "2e", 0.2336, 0.25, 0.0886], ["Sn", "2e", 0.2743, 0.25, 0.7498], ["Sn", "2e", 0.7659, 0.25, 0.5791]], "relaxed_in": "r²SCAN", "before_relaxation": {"source": "a calculated one from the Alexandria database", "space_group": "P2_1/m", "cell": {"a": 7.74, "b": 4.724, "c": 13.369, "beta": 90.09}, "sites": [["Ca", "2e", 0.0119, 0.25, 0.2962], ["Ca", "2e", 0.5222, 0.25, 0.3766], ["Ca", "2e", 0.6568, 0.25, 0.0854], ["Mg", "2e", 0.0085, 0.25, 0.9069], ["Mg", "2e", 0.1486, 0.25, 0.5402], ["Mg", "2e", 0.6468, 0.25, 0.7929], ["Sn", "2e", 0.2357, 0.25, 0.0873], ["Sn", "2e", 0.2734, 0.25, 0.7492], ["Sn", "2e", 0.7643, 0.25, 0.5799]]}}, "notes_on_the_results": {"notes": ["With a gap as narrow as this crystal's, r²SCAN can put the wrong valley lowest, as it does in Ge.", "Another structure of this formula, a measured one (COD 1539684) in space group Pnma, lies 2 meV per atom below the crystal, which counts as a tie, and has nearly the same volume.", "No moments survive from a start with parallel spins.", "The band gap is direct, at Γ.", "In r²SCAN, a gap as narrow as this crystal's is often half the real one, or less."]}, "run_times": {"relaxation_and_ground_state": ["The learned potential PET-MAD, first guess at the structure, which DFT may not use (18 atoms): 35 s on 4 vCPUs (AMD EPYC).", "r²SCAN single point, 4 runs (18 atoms, 24 k-points): from 12 s (light settings) to 27 s (spin-polarised, light settings) on 4 vCPUs (AMD EPYC), summing to 75 s.", "r²SCAN single point (18 atoms, 80 k-points): 6 s on 16 vCPUs (AMD EPYC).", "r²SCAN relaxation (18 atoms, 40 k-points, 5 steps): 9 s on 16 vCPUs (AMD EPYC).", "r²SCAN single point with band energies, 3 runs (18 atoms, 60 k-points): from 10 s (bands at 5 k-points) to 21 s (bands at 90 k-points) on 16 vCPUs (AMD EPYC), summing to 41 s.", "r²SCAN+SOC single point with band energies, 2 runs (18 atoms, 24 k-points): 21 s (bands at 11 k-points) and 32 s (with a search for the band edges over many further k-points) on 16 vCPUs (AMD EPYC).", "Together these used 36 vCPU-minutes."]}}